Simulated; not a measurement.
{"formula": "SnTa3S6", "space_group": "P6_3/mcm", "property": "plasma frequency and Fermi velocity", "method": {"name": "r²SCAN", "program": "The DFT code and BoltzTraP2 26.3.1", "known_error": "In our tests on 28 metals, its plasma frequencies missed the measured ones by 13% in the median and were mostly too high, most of all in the magnets Fe and FeSn, at 1.7 and 2.6 times the measured."}, "notes": ["BoltzTraP2 interpolated the bands from 280 irreducible k-points. The sums over the Fermi surface are at 300 K, without spin–orbit coupling. The plasma frequency is Drude's, unscreened. All electrons are taken to have one mean free path λ, which isn't calculated. Correlations that make electrons heavier are left out."], "structure": {"cell": {"a": 5.791, "c": 14.584}, "sites": [["Sn", "2b", 0, 0, 0], ["Ta", "2a", 0, 0, 0.25], ["Ta", "4c", "1/3", "2/3", 0.25], ["S", "12k", 0.3351, 0, 0.1436]], "relaxed_in": "r²SCAN", "starting_structure": "a calculated one from the Materials Project"}, "values": {"plasma_frequency_eV": 2.36, "rms_fermi_velocity_1e5_m_per_s": 4.23, "resistivity_times_mean_free_path_1e-16_ohm_m2": 37.8, "lowest_plasma_frequency_eV": 0.57, "highest_plasma_frequency_eV": 2.86, "resistivity_times_mean_free_path_along_best_axis_1e-16_ohm_m2": 25.8, "resistivity_times_mean_free_path_along_worst_axis_1e-16_ohm_m2": 607}, "ground_state": {"method": "r²SCAN", "program": "dft", "energy_above_hull_meV_per_atom": 0, "magnetic_order": "none"}, "notes_on_the_results": {"notes": ["The plasma frequency is 2.86 eV in the ab plane and 0.57 along c, with a root mean square of 2.36.", "The resistivity times λ is 25.8 × 10⁻¹⁶ Ω m² in the ab plane and 607 along c, with a harmonic mean of 37.8."]}, "run_times": {"this_property": ["r²SCAN single point with band energies, 7 runs (20 atoms, 147 k-points): from 11 s (bands at 30 k-points) to 41 s (bands at 320 k-points) on 16 vCPUs, summing to 2.9 min.", "BoltzTraP2, band interpolation and Boltzmann transport, 4 runs (20 atoms, 7 bands): from 2 s (30 irreducible k-points) to 4 s (280 irreducible k-points) on 4 vCPUs (AMD EPYC), summing to 10 s.", "Together these used 48 vCPU-minutes."]}}